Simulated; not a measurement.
{"formula": "LiAc2SbO6", "space_group": "C2/m", "property": "relaxed structure and formation energy", "method": {"name": "r²SCAN", "program": "dft", "known_error": "On oxides and halides in our tests, it missed measured formation enthalpies by 0.07 eV per atom and volumes by 1% on average."}, "notes": ["A learned potential took the relaxation's first steps, and DFT finished it. No distortion of lower symmetry was looked for, except any that an order of spins or orbitals brings, so the crystal may be unstable against one.", "The values with spin–orbit coupling rest on a further run, with no atom moved. All the others leave it out.", "The hull is built from a list of measured and predicted phases of these elements, in the same method. Most of those were relaxed by a learned potential and then loosely by DFT, which in a few left the potential's cell as it was.", "A label such as O1 counts that element's sites, in the structure's order.", "The formation energy is relative to bcc Li, fcc Ac, rhombohedral Sb and O₂ molecules.", "Our list of phases has no other structure of this formula, so none was compared.", "Actinium has no stable isotope, so this crystal is radioactive.", "The gap in r²SCAN is typically 20 to 30% too narrow, by our tests."], "structure": {"cell": {"a": 9.915, "b": 5.685, "c": 5.768, "beta": 125.45}, "sites": [["Li", "2a", 0, 0, 0], ["Ac", "4i", 0.2505, 0, 0.7455], ["Sb", "2d", 0, 0.5, 0.5], ["O", "4i", 0.2597, 0, 0.1909], ["O", "8j", 0.0373, 0.256, 0.2975]], "relaxed_in": "r²SCAN", "before_relaxation": {"source": "a calculated one from the Alexandria database", "space_group": "C2/m", "cell": {"a": 10.03, "b": 5.73, "c": 5.827, "beta": 125.31}, "sites": [["Li", "2a", 0, 0, 0], ["Ac", "4i", 0.2505, 0, 0.7427], ["Sb", "2d", 0, 0.5, 0.5], ["O", "4i", 0.2611, 0, 0.1826], ["O", "8j", 0.0435, 0.2555, 0.3041]]}}, "values": {"formation_energy_eV_per_atom": -2.869, "energy_above_hull_meV_per_atom": 0, "cohesive_energy_eV_per_atom": 5.69, "band_gap_eV": 4.69, "gap_is_direct": false, "least_direct_gap_eV": 5.02, "density_g_per_cm3": 8.51, "volume_Å3_per_atom": 13.24, "magnetic_order": "none", "formation_energy_with_spin_orbit_eV_per_atom": -2.861, "band_gap_with_spin_orbit_eV": 4.69, "least_direct_gap_with_spin_orbit_eV": 4.95, "dimensions_of_bonding": 3, "is_polar": false, "nearest_neighbours_Å": {"Sb–O": 1.98, "Li–O": 2.11, "Ac–O": 2.52}, "neighbours": {"Li": "6 O (4 at 2.11 and 2 at 2.13 Å) [LiO₆ octahedron]", "Ac": "11 O at 2.52 to 3.11 Å [1 more O at 3.25 Å]", "Sb": "6 O at 1.98 Å [SbO₆ octahedron]", "O1": "1 Sb at 1.98 Å, 1 Li at 2.13 Å and 3 Ac (1 at 2.52 and 2 at 2.88 Å)", "O2": "1 Sb at 1.98 Å, 1 Li at 2.11 Å and 4 Ac (2 at 2.63 to 2.65 and 2 at 3.08 to 3.11 Å)"}, "shortest_distances_of_other_pairs_Å": {"Li–Ac": 3.48, "Ac–Sb": 3.49}, "lowest_mixture_of_other_formulas": [{"formula": "Ac3SbO7", "space_group": "Cmcm", "share_of_atoms": 0.733, "formation_energy_eV_per_atom": -3.108, "structure_is_by_analogy": true}, {"formula": "Li3SbO4", "space_group": "P2/c", "share_of_atoms": 0.267, "formation_energy_eV_per_atom": -2.022, "structure_is_from": "the Materials Project"}], "energy_above_that_mixture_meV_per_atom": -51}, "notes_on_the_results": {"notes": ["Through its 6 O, Li shares faces with 6 Ac, edges with 2 Ac, and corners with 6 Sb. Through its 11 O, Ac shares faces with 3 Li, 4 Ac and 3 Sb, edges with 1 Li, 2 Ac and 1 Sb, and corners with 10 Ac. Through its 6 O, Sb shares faces with 6 Ac, edges with 2 Ac, and corners with 6 Li.", "The relaxed crystal is itself among the listed phases, one from Alexandria.", "No moments survive from a start with parallel spins.", "The band gap is indirect, from the zone-boundary point k = (0, 0, 0.5) to Γ. The least direct gap lies at a point near k = (0.1, 0, −0.04). Here k is in the reciprocal axes of the conventional cell."]}, "run_times": {"relaxation_and_ground_state": ["The learned potential PET-MAD, first guess at the structure, which DFT may not use (10 atoms): 22 s on 4 vCPUs (AMD EPYC).", "r²SCAN single point, 3 runs (10 atoms): from 10 s (48 k-points) to 35 s (4×4×4 k-mesh, spin-polarised) on 4 vCPUs (Intel Xeon), summing to 78 s.", "r²SCAN relaxation (10 atoms, 4×4×4 k-mesh, 7 steps): 76 s on 4 vCPUs (Intel Xeon).", "r²SCAN single point with band energies, 3 runs (10 atoms, 4×4×4 k-mesh): from 12 s (bands at 18 k-points) to 29 s (bands at 134 k-points) on 4 vCPUs (Intel Xeon), summing to 55 s.", "r²SCAN+SOC single point with band energies (10 atoms, 48 k-points, bands at 12 k-points): 22 s on 16 vCPUs (Intel Xeon).", "Together these used 21 vCPU-minutes."]}}